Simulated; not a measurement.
{"formula": "BeCdSi2P4", "space_group": "I-4", "property": "Seebeck coefficient against doping and temperature", "of": {"carriers": "holes"}, "method": {"name": "Boltzmann equation at a constant relaxation time, on r²SCAN's bands with spin–orbit coupling", "program": "The DFT code and BoltzTraP2 26.3.1", "known_error": "In our only tests with gaps over 1 eV in r²SCAN, on three oxides and TiCoSb, whose gaps reach 2.2 eV, it fell short of all 14 measured coefficients, typically by a third."}, "notes": ["BoltzTraP2 interpolated the bands from 436 k-points that symmetry leaves distinct, and misses further points near the edges by about 1 meV.", "Each mass is that of one parabolic band with as many holes and the same conductivity or Seebeck coefficient.", "The values without an axis are for grains of all orientations side by side.", "While one sign of carrier conducts, the coefficient depends on how the relaxation time changes with energy, and not on its length. The second set of values has scattering in proportion to the density of states, which in doped crystals missed measurements by more, nearly always falling short, and sometimes had the wrong sign.", "Doping only moves the Fermi level in the static crystal's bands, which is crude at 10²¹ per cm³. Phonon drag and polarons are left out, and whether the crystal can be so doped or so heated isn't calculated.", "The remaining notes are on the crystal's structure and ground state.", "The gap in r²SCAN is typically 20 to 30% too narrow, by our tests."], "values": {"net_doping_per_cm3": [1e+18, 1e+19, 1e+20, 1e+21], "seebeck_coefficient_microvolt_per_K": {"300 K": [508, 316, 152, 74], "600 K": [648, 452, 266, 131], "900 K": [731, 533, 340, 172]}, "seebeck_coefficient_with_scattering_by_density_of_states_microvolt_per_K": {"300 K": [389, 208, 76, 9], "600 K": [526, 331, 153, 38], "900 K": [608, 411, 221, 75]}, "seebeck_coefficient_by_axis_microvolt_per_K": {"a": {"300 K": [513, 321, 156, 73], "600 K": [652, 455, 269, 129], "900 K": [732, 534, 340, 171]}, "c": {"300 K": [497, 305, 142, 75], "600 K": [640, 443, 260, 135], "900 K": [729, 532, 340, 176]}}, "conductivity_over_relaxation_time_1e18_per_ohm_m_s": {"300 K": [0.055, 0.54, 5.1, 39], "600 K": [0.046, 0.46, 4.4, 36], "900 K": [0.038, 0.38, 3.7, 32]}, "conductivity_over_relaxation_time_by_axis_1e18_per_ohm_m_s": {"a": {"300 K": [0.054, 0.54, 5.2, 42], "600 K": [0.047, 0.47, 4.6, 38], "900 K": [0.04, 0.4, 3.9, 34]}, "c": {"300 K": [0.056, 0.55, 4.8, 33], "600 K": [0.043, 0.42, 4.0, 32], "900 K": [0.035, 0.34, 3.4, 29]}}, "undoped_seebeck_coefficient_microvolt_per_K": {"900 K": -127}, "undoped_seebeck_coefficient_with_scattering_by_density_of_states_microvolt_per_K": {"900 K": -298}, "undoped_seebeck_coefficient_by_axis_microvolt_per_K": {"a": {"900 K": -73}, "c": {"900 K": -229}}, "undoped_conductivity_over_relaxation_time_1e18_per_ohm_m_s": {"900 K": 0.00062}, "undoped_conductivity_over_relaxation_time_by_axis_1e18_per_ohm_m_s": {"a": {"900 K": 0.00061}, "c": {"900 K": 0.00064}}, "undoped_carriers_of_each_sign_per_cm3": {"900 K": 7000000000000000.0}, "fermi_level_below_the_valence_band_top_eV": {"300 K": [-0.07, -0.01, 0.07, 0.22], "600 K": [-0.23, -0.11, 0.02, 0.2], "900 K": [-0.42, -0.24, -0.06, 0.16]}, "conductivity_mass_in_electron_masses": {"300 K": [0.51, 0.52, 0.55, 0.73], "600 K": [0.62, 0.62, 0.64, 0.78], "900 K": [0.74, 0.74, 0.76, 0.87]}, "seebeck_mass_in_electron_masses": {"300 K": [1.1, 1.2, 1.3, 2.5], "600 K": [1.7, 1.7, 1.8, 2.5], "900 K": [2.1, 2.1, 2.2, 2.5]}, "highest_power_factor_over_relaxation_time_1e10_W_per_m_K2_s": {"300 K": 21, "600 K": 62, "900 K": 96}, "doping_at_that_power_factor_per_cm3": {"300 K": 1e+21, "600 K": 1e+21, "900 K": 1e+21}, "seebeck_coefficient_at_that_power_factor_microvolt_per_K": {"300 K": 74, "600 K": 131, "900 K": 172}, "with_a_coefficient_of_at_least_100_microvolt_per_K": {"highest_power_factor_over_relaxation_time_1e10_W_per_m_K2_s": {"300 K": 15}, "doping_at_that_power_factor_per_cm3": {"300 K": 3e+20}, "seebeck_coefficient_at_that_power_factor_microvolt_per_K": {"300 K": 101}}, "gap_of_these_bands_eV": 1.6}, "structure": {"cell": {"a": 5.376, "c": 10.466}, "sites": [["Be", "2a", 0, 0, 0], ["Cd", "2c", 0, 0.5, 0.25], ["Si", "2b", 0, 0, 0.5], ["Si", "2d", 0, 0.5, 0.75], ["P", "8g", 0.2257, 0.2668, 0.8856]], "relaxed_in": "r²SCAN", "starting_structure": "a calculated one from the Open Quantum Materials Database"}, "ground_state": {"method": "r²SCAN", "program": "dft", "energy_above_hull_meV_per_atom": 48, "magnetic_order": "none"}, "notes_on_the_results": {"notes": ["The bands have a gap of 1.60 eV, against a gap of 1.63 eV without spin–orbit coupling.", "Within 0.3 eV of their top, the valence bands have maxima at Γ (one valley), at Γ (one valley, 0.05 eV lower) and at Γ (one valley, 0.28 eV lower).", "The undoped values hang on the gap, and the coefficient above all on the assumption that electrons and holes have the same relaxation time. At 900 K they hold only for a perfect crystal, since a real one's defects can outnumber so few carriers. At 300 and 600 K the gap is too wide for the sums to give them.", "The highest power factor is sought among the dopings of 10¹⁷ to 10²¹ per cm³ that give the coefficient the carriers' own sign, and leave the Fermi level within 0.5 eV of the gap. At 300, 600 and 900 K it is still rising at one of those limits. At 300 K its coefficient is under 100 μV/K in size, so the carriers' own conduction of heat would leave a poor thermoelectric."]}, "run_times": {"this_property": ["r²SCAN+SOC single point with band energies, 3 runs (8 atoms, 75 k-points): from 9 s (bands at 39 k-points) to 23 s (bands at 256 k-points) on 16 vCPUs (AMD EPYC), summing to 55 s.", "BoltzTraP2, band interpolation and Boltzmann transport (8 atoms, 16 bands, 436 irreducible k-points): 8 s on 4 vCPUs (Intel Xeon).", "BoltzTraP2, band interpolation and search for valleys (8 atoms, 16 bands, 436 irreducible k-points): 4 s on 4 vCPUs (Intel Xeon).", "Together these used 15 vCPU-minutes."]}}